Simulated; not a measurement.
{"formula": "FeNiIr2", "space_group": "I4/mmm", "property": "optical response and colour of a metal", "method": {"name": "r²SCAN", "program": "dft", "known_error": "In our tests on 21 metals, its reflectance near 633 nm missed the measured one by 4 percentage points in the median, but by 19 to 28 in copper, TiN and AuAl₂, and in an earlier test by 38 in VN."}, "notes": ["The spectrum is that of independent particles, without local fields or spin–orbit coupling. The free electrons' damping isn't calculated, but taken as 0.1 eV. The transitions between bands are smeared by 0.1 eV, and their lifetimes, which would smooth peaks and dips, are left out.", "A reflectance is a flat surface's at normal incidence, and the colour is that of its mirror reflection in daylight. They and ε are means over polarisations. The film is free-standing and has that mean ε, and the sunlight is AM1.5G. The sphere is far smaller than the wavelength, and a value for a range is a mean over photon energy.", "These are the figures of the magnetic order that is given, and can change much with that order. The plasma energy and colour can be far off if the moments are false.", "The lowest plasmon is taken as the first energy at which ε₁ rises through zero with an ε₂ under 2, or under 5 if that zero is sharp.", "The remaining notes are on the crystal's structure and ground state.", "r²SCAN puts the magnetic metals Cr, Fe and Co too low in energy beside many of their compounds, so one that has been made can seem unstable, most of all where that element is among its competing phases.", "r²SCAN can give a metal moments that are too large, or that the real one lacks, and can choose the wrong order."], "caution": "The crystal's structure or ground state is in some doubt; see the notes after the results.", "structure": {"cell": {"a": 3.832, "c": 7.005}, "sites": [["Fe", "2a", 0, 0, 0], ["Ni", "2b", 0, 0, 0.5], ["Ir", "4d", 0, 0.5, 0.25]], "relaxed_in": "r²SCAN", "starting_structure": "a calculated one from the Alexandria database"}, "values": {"unscreened_plasma_energy_of_free_electrons_eV": 4.28, "least_unscreened_plasma_energy_over_polarisations_eV": 3.69, "polarisation_of_plasmon_and_onset": "across c", "lowest_plasmon_eV": null, "interband_onset_eV": null, "reflectance_percent": {"450 nm": 72, "550 nm": 73, "633 nm": 73, "650 nm": 73}, "permittivity_at_633_nm": {"ε1": -18, "ε2": 41}, "interband_ε2": {"0.5 eV": 151, "0.75 eV": 110, "1 eV": 93, "1.25 eV": 64, "1.5 eV": 51, "2 eV": 39, "3 eV": 16, "5 eV": 7.1}, "plasmonic_quality_−ε1/ε2_at_633_nm": 0.44, "colour_CIELAB": {"L*": 88, "a*": -1, "b*": 1, "C*": 1}, "sunlight_absorbed_by_an_opaque_piece_percent": 26, "daylight_through_a_10_nm_film_percent": 10, "width_of_hyperbolic_range_eV": 0.0, "absorption_of_a_small_sphere_in_water_um2_per_um3": {"400 to 700 nm": 8.4, "700 to 1350 nm": 2.3}, "mean_interband_ε2_from_800_to_2500_nm": 90}, "ground_state": {"method": "r²SCAN", "program": "dft", "energy_above_hull_meV_per_atom": 32, "magnetic_order": "antiferromagnetic"}, "notes_on_the_results": {"notes": ["The free electrons' plasma energy is 4.28 eV (4.5 across c and 3.7 along c). The plasmon is given for light polarised across c, where the crystal conducts best. That polarisation's ε₁ first rises through zero at 9.71 eV, but with an ε₂ of 3.1 that is too damped to count as a plasmon. With such a loss a zero counts only if its width is under a fifth of its energy, and this one's width is 8.37 eV. That polarisation has no plasmon up to 24 eV.", "For light polarised across c, the ε₂ of the transitions between bands is already over 1 at 0.3 eV, the lowest energy that is looked at, so no onset is given.", "At 633 nm, depending on the polarisation, the reflectance runs from 70 to 74%, a contrast of 4 points.", "The absorption of a small sphere of it in water has no strong, clear peak between 0.5 and 5 eV, but rises to 67 μm² per μm³ by 5 eV. The sphere's plasmon needs ε₁ near −3.5 and a small ε₂.", "From 7.81 eV to 8 eV, the highest that is looked at, ε₁ is negative for one polarisation and positive for another. But to count as hyperbolic it has to be larger in size than ε₂ in both, and no such range is 0.05 eV wide. Within that stretch it comes nearest at 7.88 eV, where ε is −0.27 + 3.9i across c and 0.08 + 3.4i along c.", "The remaining notes are on the crystal's structure and ground state.", "A non-collinear magnetic order, of which none was calculated, is likely to be lower."]}, "run_times": {"this_property": ["r²SCAN single point with independent-particle optics (8 atoms, 810 k-points, 405-point k-mesh for the optics, 143 bands, k·p interpolation between the k-points, spin-polarised): 1.8 min on 16 vCPUs (Intel Xeon)."]}}